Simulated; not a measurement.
{"formula": "RuRh2Pd2", "space_group": "P-3m1", "property": "relaxed structure and formation energy", "method": {"name": "r²SCAN", "program": "dft", "known_error": "On alloys and other crystals with few anions or none in our tests, it missed measured formation enthalpies by 0.05 eV per atom and volumes by 1.5% on average. Its competing phases and elements may have used any of our builds. Put on one zero, their energies agreed within 0.13 meV per atom in nine of ten, but about one magnetic run in fifty ended in another state."}, "notes": ["A learned potential took the relaxation's first steps, and DFT finished it. No distortion of lower symmetry was looked for, except any that an order of spins or orbitals brings, so the crystal may be unstable against one.", "The hull is built from a list of measured and predicted phases of these elements, in the same method. Most of those were relaxed by a learned potential and then loosely by DFT, which in a few left the potential's cell as it was.", "In our tests the cohesive energies of 22 transition metals missed by 0.4 eV per atom on average, and a compound carries its elements' errors in proportion.", "The states at the Fermi level are averaged over about 0.1 eV.", "The formation energy is relative to hcp Ru, fcc Rh and fcc Pd (ferromagnetic in r²SCAN, unlike the real metal; the moments lower that metal by about 10 meV per Pd atom).", "Our list of phases has no other structure of this formula, so none was compared."], "values": {"formation_energy_eV_per_atom": 0.025, "energy_above_hull_meV_per_atom": 28, "cohesive_energy_eV_per_atom": 5.05, "band_gap_eV": 0.0, "states_at_fermi_level_per_eV_per_atom": 1.06, "unenhanced_sommerfeld_coefficient_mJ_per_K2_per_mol_of_atoms": 2.49, "density_g_per_cm3": 12.19, "volume_Å3_per_atom": 14.16, "magnetic_order": "none", "dimensions_of_bonding": 3, "is_polar": false, "nearest_neighbours_Å": {"Ru–Rh": 2.63, "Pd–Pd": 2.7}, "neighbours": {"Ru": "6 Rh at 2.63 Å and 6 Ru at 2.70 Å [cuboctahedron]", "Rh": "3 Ru at 2.63 Å, 6 Rh at 2.70 Å and 3 Pd at 2.77 Å [cuboctahedron]", "Pd": "9 Pd (6 at 2.70 and 3 at 2.83 Å) and 3 Rh at 2.77 Å [anticuboctahedron]"}, "lowest_mixture_of_other_formulas": [{"formula": "Pd", "share_of_atoms": 0.4}, {"formula": "RuRh", "space_group": "P-3m1", "share_of_atoms": 0.343, "formation_energy_eV_per_atom": -0.008, "structure_is_from": "Alexandria"}, {"formula": "RuRh8", "space_group": "I4/mmm", "share_of_atoms": 0.257, "formation_energy_eV_per_atom": -0.002, "structure_is_from": "Alexandria"}], "energy_above_that_mixture_meV_per_atom": 28}, "structure": {"cell": {"a": 2.704, "c": 11.176}, "sites": [["Ru", "1a", 0, 0, 0], ["Rh", "2d", "1/3", "2/3", 0.1897], ["Pd", "2d", "1/3", "2/3", 0.6055]], "relaxed_in": "r²SCAN", "before_relaxation": {"source": "a calculated one from the Alexandria database", "space_group": "P-3m1", "cell": {"a": 2.729, "c": 11.297}, "sites": [["Ru", "1a", 0, 0, 0], ["Rh", "2d", "1/3", "2/3", 0.1904], ["Pd", "2d", "1/3", "2/3", 0.605]]}}, "notes_on_the_results": {"notes": ["No lower state came from starting with parallel or opposed spins. The first, coarse run had moments, which died in the relaxation."]}, "run_times": {"relaxation_and_ground_state": ["The learned potential PET-MAD, first guess at the structure, which DFT may not use (5 atoms): 18 s on 4 vCPUs (Intel Xeon).", "r²SCAN single point, 14 runs: from 8 s (5 atoms, 676 k-points, light settings) to 25 s (10 atoms, 338 k-points, spin-polarised, light settings) on 4 vCPUs (AMD EPYC), summing to 3.5 min.", "r²SCAN single point, 3 runs (10 atoms, spin-polarised, light settings): from 13 s (384 k-points) to 17 s (392 k-points) on 16 vCPUs (AMD EPYC), summing to 46 s.", "r²SCAN relaxation, 2 runs (5 atoms, 784 k-points, spin-polarised, 5 steps): 13 s each on 16 vCPUs (AMD EPYC).", "r²SCAN single point with band energies (5 atoms, 900 k-points, bands at 308 k-points): 18 s on 4 vCPUs (AMD EPYC).", "Together these used 36 vCPU-minutes."]}}